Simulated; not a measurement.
{"formula": "PdF3", "space_group": "P321", "property": "band gap", "method": {"name": "HSE06, without phonons or spin–orbit coupling", "program": "dft", "known_error": "In our one test on a magnet of a 4d or 5d metal HSE06's gap was about 2 eV wider than the measured one, and in 44 magnetic insulators of 3d metals it missed by 0.7 eV on average."}, "notes": ["The least direct gap is taken within one spin.", "HSE06's band edges were sought on its k-mesh, at points where the ground state's bands lie at or near their edges, and where its own levels pointed to a narrower gap. So a place that symmetry doesn't fix is usually taken from those bands, and is only rough.", "Coordinates of k are in the reciprocal axes of the conventional cell.", "The remaining notes are on the crystal's structure and ground state.", "A real form can lie above another if it is made at high pressure or temperature. DFT can also misrank two forms, as r²SCAN puts rutile above anatase, and hcp Co above bcc.", "Without a U, r²SCAN can turn an insulating oxide or halide with moments into a metal.", "r²SCAN can give a metal moments that are too large, or that the real one lacks, and can choose the wrong order."], "caution": "Some of these results are doubtful; see the notes after them.", "structure": {"cell": {"a": 5.213, "c": 7.256}, "sites": [["Pd", "1a", 0, 0, 0], ["Pd", "2d", "1/3", "2/3", 0.3424], ["F", "3f", 0.6252, 0, 0.5], ["F", "6g", 0.0641, 0.3406, 0.1847]], "relaxed_in": "r²SCAN", "starting_structure": "a calculated one from the Materials Project"}, "values": {"band_gap_eV": 0.22, "gap_type": "indirect", "valence_top_at": "near k = (0.4, 0, 0.25)", "conduction_bottom_at": "near k = (0, 0.27, 0.25)", "least_direct_gap_eV": 0.41, "least_direct_gap_at": "near k = (0, 0.22, 0.21)"}, "ground_state": {"method": "r²SCAN", "program": "dft", "energy_above_hull_meV_per_atom": 69, "band_gap_eV": 0.0, "magnetic_order": "ferrimagnetic"}, "notes_on_the_results": {"notes": ["Both edges belong to the minority spin.", "HSE06's state is the lower of two that were found with the d or f orbitals filled differently, by 4 meV per atom.", "The remaining notes are on the crystal's structure and ground state.", "The crystal lies 69 meV per atom above another structure of this formula, one from our own calculations in space group R-3.", "The Pd ions lie on a symmetry axis and, by a rough count from the net moment, may have their d level partly filled. Uniform strains that split it led to no clearly lower state, but no run started from a Jahn–Teller distortion that alternates from ion to ion. So r²SCAN could have missed a gap that needs such a distortion, or an order of the orbitals or charges."]}, "run_times": {"this_property": ["HSE06 single point with band energies, 5 runs (12 atoms, 100 k-points, spin-polarised): from 4.4 min (bands at 5 k-points) to 14 min (bands at 21 k-points) on 16 vCPUs (AMD EPYC), summing to 53 min.", "PBEsol+U single point, 4 runs (12 atoms, 18 k-points, spin-polarised): 8 to 12 s each on 4 vCPUs (AMD EPYC), summing to 41 s.", "PBEsol+U search for the lowest filling of the orbitals (12 atoms, 18 k-points, spin-polarised, light settings): 31 s on 4 vCPUs (AMD EPYC).", "PBEsol+U single point, 2 runs (12 atoms, 18 k-points, spin-polarised): 12 s each on 4 vCPUs (AMD EPYC).", "Together these used 14 vCPU-hours."]}}